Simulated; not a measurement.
{"series": "Ions by the loss of X from Al(tBu)X2, in the gas", "what_changes": "the ligand X", "about": "These values are gathered from the members' own records, and the series may have further members that aren't given here. A pair of members is compared in the methods that have both. The methods disagree on it if two put it in opposite orders, each by more than any stated margin, and it's otherwise too close to tell if one is within that margin. Signs are counted likewise. A percentage is null where the mean size is within the margin. Agreement between methods doesn't show that they're right.", "quantities": [{"quantity": "the threshold at 0 K of dissociative attachment, with the electron on what is lost, in eV", "methods_and_checks": ["A threshold is the least energy that an electron has to bring for the parts at rest, with no barrier or resonance calculated, and a negative one means that the step gives out energy. Single points in PySCF, in a triple-zeta basis with diffuse functions (quadruple zeta for CCSD(T)), on ωB97X-D3(BJ) structures, with a shared spin–orbit shift and, unless the value is vertical, zero-point energy. A member may never have been made. Each ion has the lowest form that any start reached. Other isomers weren't searched for, and may lie lower. Thresholds of attachment aren't checked against measurements."], "members": [{"member": "e⁻ + AlH2(tBu) → AlH(tBu) + H⁻ (X = H)", "ωB97M-V": 2.85, "PBE0-D3(BJ)": 2.76, "r²SCAN-D4": 2.7, "B2GP-PLYP-D3(BJ)": 2.97, "CCSD(T)": 2.85}, {"member": "e⁻ + AlMe2(tBu) → AlMe(tBu) + CH3⁻ (X = Me)", "ωB97M-V": 3.56, "PBE0-D3(BJ)": 3.43, "r²SCAN-D4": 3.36, "B2GP-PLYP-D3(BJ)": 3.48, "CCSD(T)": 3.45}, {"member": "e⁻ + Al(tBu)Cl2 → Al(tBu)Cl + Cl⁻ (X = Cl)", "ωB97M-V": 1.53, "PBE0-D3(BJ)": 1.39, "r²SCAN-D4": 1.39, "B2GP-PLYP-D3(BJ)": 1.49, "CCSD(T)": 1.53}], "agreement": {"margin": 0.05, "all methods": {"on_each_member's_sign": {"agree": 3, "disagree": 0}, "on_each_pair's_order": {"agree": 3, "disagree": 0}}, "PBE0-D3(BJ) against ωB97M-V": {"on_each_member's_sign": {"agree": 3, "disagree": 0}, "on_each_pair's_order": {"agree": 3, "disagree": 0}, "mean_difference": -0.12, "mean_absolute_difference_as_percent_of_the_mean_size": 4.5, "mean_absolute_difference_in_changes_between_members_as_percent_of_their_mean_size": 2.5}, "r²SCAN-D4 against ωB97M-V": {"on_each_member's_sign": {"agree": 3, "disagree": 0}, "on_each_pair's_order": {"agree": 3, "disagree": 0}, "mean_difference": -0.163, "mean_absolute_difference_as_percent_of_the_mean_size": 6.2, "mean_absolute_difference_in_changes_between_members_as_percent_of_their_mean_size": 3.0}, "B2GP-PLYP-D3(BJ) against ωB97M-V": {"on_each_member's_sign": {"agree": 3, "disagree": 0}, "on_each_pair's_order": {"agree": 3, "disagree": 0}, "mean_difference": 0.0, "mean_absolute_difference_as_percent_of_the_mean_size": 3.0, "mean_absolute_difference_in_changes_between_members_as_percent_of_their_mean_size": 9.9}, "CCSD(T) against ωB97M-V": {"on_each_member's_sign": {"agree": 3, "disagree": 0}, "on_each_pair's_order": {"agree": 3, "disagree": 0}, "mean_difference": -0.0367, "mean_absolute_difference_as_percent_of_the_mean_size": 1.4, "mean_absolute_difference_in_changes_between_members_as_percent_of_their_mean_size": 5.4}}}, {"quantity": "the threshold at 0 K of dissociative ionisation, in eV", "methods_and_checks": ["A threshold is the least energy that an electron has to bring for the parts at rest, with no barrier or resonance calculated, and a negative one means that the step gives out energy. Single points in PySCF, in a triple-zeta basis with diffuse functions (quadruple zeta for CCSD(T)), on ωB97X-D3(BJ) structures, with a shared spin–orbit shift and, unless the value is vertical, zero-point energy. A member may never have been made. Each ion has the lowest form that any start reached. Other isomers weren't searched for, and may lie lower. The check that follows covers only the members that are marked as within it. On 16 measured thresholds of dissociative ionisation (of halomethanes, three hydrides and three carbonyls), ωB97M-V is off by a mean of 0.25 eV (2.1%), which passes the limit of 3% that was set beforehand, as do its trends."], "members": [{"member": "e⁻ + AlH2(tBu) → AlH(tBu)⁺ + H + 2 e⁻ (X = H)", "ωB97M-V": 9.88, "PBE0-D3(BJ)": 9.79, "r²SCAN-D4": 9.91, "B2GP-PLYP-D3(BJ)": 9.82, "CCSD(T)": 9.97}, {"member": "e⁻ + AlMe2(tBu) → AlMe(tBu)⁺ + CH3 + 2 e⁻ (X = Me)", "ωB97M-V": 9.48, "PBE0-D3(BJ)": 9.39, "r²SCAN-D4": 9.34, "B2GP-PLYP-D3(BJ)": 9.38, "CCSD(T)": 9.54}], "agreement": {"margin": 0.05, "all methods": {"on_each_member's_sign": {"agree": 2, "disagree": 0}, "on_each_pair's_order": {"agree": 1, "disagree": 0}}, "PBE0-D3(BJ) against ωB97M-V": {"on_each_member's_sign": {"agree": 2, "disagree": 0}, "on_each_pair's_order": {"agree": 1, "disagree": 0}, "mean_difference": -0.09, "mean_absolute_difference_as_percent_of_the_mean_size": 0.9, "mean_absolute_difference_in_changes_between_members_as_percent_of_their_mean_size": 0.0}, "r²SCAN-D4 against ωB97M-V": {"on_each_member's_sign": {"agree": 2, "disagree": 0}, "on_each_pair's_order": {"agree": 1, "disagree": 0}, "mean_difference": -0.055, "mean_absolute_difference_as_percent_of_the_mean_size": 0.9, "mean_absolute_difference_in_changes_between_members_as_percent_of_their_mean_size": 42.5}, "B2GP-PLYP-D3(BJ) against ωB97M-V": {"on_each_member's_sign": {"agree": 2, "disagree": 0}, "on_each_pair's_order": {"agree": 1, "disagree": 0}, "mean_difference": -0.08, "mean_absolute_difference_as_percent_of_the_mean_size": 0.8, "mean_absolute_difference_in_changes_between_members_as_percent_of_their_mean_size": 10.0}, "CCSD(T) against ωB97M-V": {"on_each_member's_sign": {"agree": 2, "disagree": 0}, "on_each_pair's_order": {"agree": 1, "disagree": 0}, "mean_difference": 0.075, "mean_absolute_difference_as_percent_of_the_mean_size": 0.8, "mean_absolute_difference_in_changes_between_members_as_percent_of_their_mean_size": 7.5}}}, {"quantity": "the threshold at 0 K of dissociative attachment, with the electron on what remains, in eV", "methods_and_checks": ["A threshold is the least energy that an electron has to bring for the parts at rest, with no barrier or resonance calculated, and a negative one means that the step gives out energy. Single points in PySCF, in a triple-zeta basis with diffuse functions (quadruple zeta for CCSD(T)), on ωB97X-D3(BJ) structures, with a shared spin–orbit shift and, unless the value is vertical, zero-point energy. A member may never have been made. Each ion has the lowest form that any start reached. Other isomers weren't searched for, and may lie lower. Thresholds of attachment aren't checked against measurements."], "members": [{"member": "e⁻ + AlH2(tBu) → AlH(tBu)⁻ + H (X = H)", "ωB97M-V": 2.45, "PBE0-D3(BJ)": 2.33, "r²SCAN-D4": 2.41, "B2GP-PLYP-D3(BJ)": 2.46, "CCSD(T)": 2.37}, {"member": "e⁻ + AlMe2(tBu) → AlMe(tBu)⁻ + CH3 (X = Me)", "ωB97M-V": 2.53, "PBE0-D3(BJ)": 2.44, "r²SCAN-D4": 2.34, "B2GP-PLYP-D3(BJ)": 2.47, "CCSD(T)": 2.37}], "agreement": {"margin": 0.05, "all methods": {"on_each_member's_sign": {"agree": 2, "disagree": 0}, "on_each_pair's_order": {"agree": 0, "disagree": 1}}, "PBE0-D3(BJ) against ωB97M-V": {"on_each_member's_sign": {"agree": 2, "disagree": 0}, "on_each_pair's_order": {"agree": 1, "disagree": 0}, "mean_difference": -0.105, "mean_absolute_difference_as_percent_of_the_mean_size": 4.2, "mean_absolute_difference_in_changes_between_members_as_percent_of_their_mean_size": 37.5}, "r²SCAN-D4 against ωB97M-V": {"on_each_member's_sign": {"agree": 2, "disagree": 0}, "on_each_pair's_order": {"agree": 0, "disagree": 1}, "mean_difference": -0.115, "mean_absolute_difference_as_percent_of_the_mean_size": 4.6, "mean_absolute_difference_in_changes_between_members_as_percent_of_their_mean_size": 187.5}, "B2GP-PLYP-D3(BJ) against ωB97M-V": {"on_each_member's_sign": {"agree": 2, "disagree": 0}, "on_each_pair's_order": {"agree": 0, "disagree": 0, "too_close_to_tell": 1}, "mean_difference": -0.025, "mean_absolute_difference_as_percent_of_the_mean_size": 1.4, "mean_absolute_difference_in_changes_between_members_as_percent_of_their_mean_size": 87.5}, "CCSD(T) against ωB97M-V": {"on_each_member's_sign": {"agree": 2, "disagree": 0}, "on_each_pair's_order": {"agree": 0, "disagree": 0, "too_close_to_tell": 1}, "mean_difference": -0.12, "mean_absolute_difference_as_percent_of_the_mean_size": 4.8, "mean_absolute_difference_in_changes_between_members_as_percent_of_their_mean_size": 100.0}}}]}